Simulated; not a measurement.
{"material": "amorphous Si₆₈Ca₃₂ oxide", "nominal_atomic_percent": {"Ca": 11.94, "O": 62.69, "Si": 25.37}, "how_its_cells_were_made": "The learned potential PET-MAD-S 1.6 cooled 6 melts of about 100 atoms (starting temperature 3700 to 4500 K) at 81 to 98 K/ps, with its pressure corrected to DFT's, to 45% of their starting temperature, and then to 300 K in a few ps. VASP, in r²SCAN+rVV10 without spin, then relaxed each glass's atoms and volume at 0 K. Springs kept the hot anions from pairing. So fast a quench leaves more disorder than a real glass has, and the composition may really crystallise or unmix.", "cell": "Number 5 of 6. One cell's values scatter about the glass's.", "atoms_in_the_cell": {"Ca": 12, "O": 62, "Si": 25}, "structure": {"method": "A learned potential's quench, last relaxed in r²SCAN+rVV10 by our DFT code.", "cubic_cell_side_angstrom": 11.08, "positions_angstrom": {"Ca": [[2.52, 1.2, 1.56], [9.17, 2.94, 5.75], [3.97, 10.06, 6.92], [1.45, 7.88, 5.6], [5.53, 10.14, 1.36], [2.64, 4.42, 4.19], [9.81, 5.95, 3.96], [1.73, 4.23, 9.94], [6.55, 4.91, 4.03], [7.82, 10.44, 9.75], [7.25, 11.07, 5.39], [4.83, 2.18, 9.9]], "O": [[0.32, 3.22, 5.99], [4.98, 1.38, 1.08], [4.92, 3.35, 5.53], [7.68, 6.83, 3.92], [0.69, 10.59, 1.12], [7.95, 7.17, 7.22], [1.06, 9.48, 3.45], [7.56, 9.81, 7.44], [9.43, 8.26, 2.0], [7.56, 9.49, 3.48], [3.45, 10.3, 2.33], [2.43, 6.18, 8.57], [7.8, 1.49, 6.81], [9.74, 7.32, 10.56], [9.87, 5.57, 8.19], [10.05, 5.75, 1.58], [10.1, 3.83, 10.28], [3.67, 8.19, 9.77], [5.9, 9.41, 10.32], [8.66, 3.26, 8.22], [5.06, 0.62, 5.71], [8.68, 4.01, 3.66], [7.86, 5.11, 9.85], [6.52, 2.95, 2.7], [4.49, 5.76, 3.8], [7.67, 6.71, 0.88], [4.18, 1.92, 3.54], [1.31, 10.85, 9.69], [10.34, 6.91, 5.9], [5.49, 8.07, 2.93], [2.4, 2.01, 10.37], [5.89, 6.77, 10.01], [8.78, 2.58, 1.38], [10.14, 9.83, 10.19], [3.11, 9.46, 4.98], [10.17, 8.19, 8.15], [10.42, 1.3, 10.84], [1.5, 5.51, 0.59], [7.86, 10.28, 1.02], [7.09, 1.42, 9.5], [5.52, 8.26, 7.91], [3.9, 4.33, 10.38], [8.27, 1.48, 3.96], [4.19, 6.36, 1.26], [1.29, 1.59, 7.91], [6.06, 4.71, 0.61], [2.43, 3.84, 7.6], [3.67, 0.56, 8.59], [2.88, 7.77, 3.05], [7.1, 4.58, 6.15], [4.06, 3.74, 1.88], [0.81, 5.17, 3.23], [6.34, 8.54, 5.5], [4.65, 5.26, 7.29], [0.24, 3.36, 1.34], [2.71, 2.09, 5.66], [1.09, 8.02, 9.9], [5.96, 3.09, 8.01], [9.83, 10.61, 2.92], [2.43, 5.87, 5.89], [2.27, 8.61, 7.55], [1.0, 1.07, 3.14]], "Si": [[8.18, 2.67, 2.91], [0.49, 5.0, 1.67], [2.36, 7.8, 8.91], [10.62, 8.33, 9.68], [5.71, 4.13, 6.77], [5.05, 2.46, 2.26], [7.38, 2.21, 8.15], [0.11, 10.96, 10.75], [6.92, 8.42, 7.05], [6.86, 5.84, 10.86], [4.26, 1.87, 5.19], [9.25, 7.02, 0.98], [0.35, 10.78, 2.76], [2.23, 0.99, 9.12], [4.41, 4.86, 0.69], [8.67, 9.71, 2.26], [3.02, 5.35, 7.27], [5.26, 8.18, 9.55], [6.78, 8.12, 3.97], [1.59, 2.67, 6.73], [2.74, 9.38, 3.43], [9.57, 6.93, 7.29], [4.24, 6.95, 2.79], [9.13, 4.48, 9.13], [10.1, 2.75, 0.46]]}}, "density": {"method": "The volume that VASP's r²SCAN+rVV10 gave after the learned potential's quench.", "known_error": "It was 4% from the measured density (root mean square) in 45 oxide glasses and dense films.", "g_per_cm3": 2.66}, "thermal_conductivity": {"method": "Calculated by the harmonic theory of Allen and Feldman, in r²SCAN+rVV10 without spin, by our plane-wave PAW DFT code. That relaxed the cell's atoms again at its volume, to 0.003 eV/Å, and found its force constants by perturbation theory, at 500 eV and Γ. They were interpolated to 4×4×4 wavevectors, with the long-ranged forces of the Born charges. A mode's diffusivity sums its couplings to the others by the heat flux, and we gave that sum's delta function a Gaussian's standard deviation of 1.4 meV, which is four spacings of the lower half of the modes. The modes have Bose–Einstein statistics, and the structure is frozen at every temperature. Anharmonicity, the long free paths of sound waves, any electrons' heat and a film's interfaces are left out.", "known_error": "It usually reads low, and it failed its check on films. For about 55 bulk oxide glasses at room temperature, it gave a median 0.8 of the measured value, and 0.65 to 1.1 for eight in ten. About a quarter of those were measured as diffusivities, which we multiplied by our own heat capacities. For 19 oxide and nitride films the median was 0.8 too, but that range was 0.5 to 1.6, and it predicted the changes between one laboratory's films no better than assuming none. In–Zn and In–Ga–Zn oxides read 0.45 to 0.75, and no oxide of Hf or Zr could be checked. Other temperatures are nearly unchecked, and the cold values can be much lower still, as Si₃N₄'s was at 100 K.", "at_300_k_w_per_m_k": 0.843, "along_x_y_and_z_at_300_k_w_per_m_k": [0.899, 0.79, 0.841], "by_temperature_w_per_m_k": {"100 K": 0.456, "150 K": 0.613, "200 K": 0.717, "250 K": 0.79, "300 K": 0.843, "400 K": 0.917, "500 K": 0.963, "600 K": 0.994}}, "dielectric_response": {"method": "Perturbation theory in r²SCAN+rVV10 by our DFT code, on a shifted 2×2×2 mesh, with the ions' part from the harmonic modes at Γ. One soft mode can dominate that part in a cell.", "known_error": "These weren't themselves checked against measurements. In 356 oxide cells both constants were a median 2% above those of a method in VASP, whose static constant erred by about 25% against measured oxides. That one was 1.6 to 1.8 times too high for five of nine films with much La or Zr, and only 0.4 to 0.6 of the four highest measured constants, those of Nb₂O₅, SrTa₂O₆, LaLuO₃ and a bismuth borate.", "electronic_dielectric_constant": 2.51, "static_dielectric_constant": 6.29, "mean_born_charges_e": {"Ca": 2.33, "O": -1.72, "Si": 3.15}}, "run_times": ["r²SCAN+rVV10 relaxation, perturbation theory with a field and Allen–Feldman sums in our DFT code (99 atoms): 409 s on 16 vCPUs (AMD EPYC)."]}